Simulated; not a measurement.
{"formula": "As4Se2S3", "space_group": "C2/c", "property": "effective masses", "method": {"name": "r²SCAN+rVV10 without spin–orbit coupling or phonons, as the bare bands' conductivity masses, averaged over each edge's carriers at 300 K", "program": "The DFT code and BoltzTraP2 26.3.1", "known_error": "In our tests against HSE06 with spin–orbit coupling, r²SCAN's mean masses were 8% off for the electrons of 12 semiconductors and 13% off for the holes of nine, which were mostly too light."}, "notes": ["A carrier's mass is the harmonic mean over directions.", "The distance to the next band is the least at one k-point, among the states within 0.1 eV of the edge.", "Coordinates of k are in the reciprocal axes of the conventional cell."], "caution": "Some of these results are doubtful; see the notes after them.", "structure": {"cell": {"a": 9.996, "b": 11.161, "c": 8.758, "beta": 109.2}, "sites": [["As", "8f", 0.1029, 0.0693, 0.1504], ["As", "8f", 0.1064, 0.4435, 0.4834], ["Se", "8f", 0.1782, 0.3725, 0.9019], ["S", "4e", 0, 0.3389, 0.25], ["S", "8f", 0.0788, 0.1266, 0.5742]], "relaxed_in": "r²SCAN+rVV10", "starting_structure": "a calculated one from the Alexandria database"}, "values": {"electron_mass_mₑ": 0.65, "electron_masses_by_direction_mₑ": {"at 10° from [10−1]": 0.44, "at 2° from [101]": 0.7, "along b": 1.0}, "electron_mass_within_layers_mₑ": 0.54, "electron_density_of_states_mass_mₑ": 1.8, "effective_density_of_conduction_states_at_300_K_per_cm3": 6e+19, "conduction_bottom_at": "near k = (0.13, 0.53, −0.33)", "distance_to_the_next_conduction_band_eV": 0.19, "hole_mass_mₑ": 0.73, "hole_masses_by_direction_mₑ": {"along [10−1]": 0.33, "at 8° from [101]": 1.1, "along b": 5.4}, "hole_mass_within_layers_mₑ": 0.51, "hole_density_of_states_mass_mₑ": 1.6, "effective_density_of_valence_states_at_300_K_per_cm3": 5e+19, "valence_top_at": "Γ", "distance_to_the_next_valence_band_eV": 0.67}, "ground_state": {"method": "r²SCAN+rVV10", "program": "dft", "energy_above_hull_meV_per_atom": 93, "magnetic_order": "none"}, "notes_on_the_results": {"notes": ["HSE06 puts the valence top at zone-boundary point k = (0, 1, 0), so the holes' masses may differ from these.", "The remaining notes are on the crystal's structure and ground state.", "At its size, the gap in r²SCAN+rVV10 is typically 20 to 40% too narrow, by our tests, and can be under half the real one."]}, "run_times": {"this_property": ["r²SCAN+rVV10 single point with band energies, 7 runs (18 atoms, 45 k-points): from 8 s (bands at 1 k-point) to 50 s (bands at 320 k-points) on 16 vCPUs (AMD EPYC), summing to 4.1 min.", "BoltzTraP2, band interpolation and Boltzmann transport (18 atoms, 4 bands, 801 irreducible k-points): 29 s on 4 vCPUs (AMD EPYC).", "Together these used 67 vCPU-minutes."]}}